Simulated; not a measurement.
{"formula": "RbCo2SbBr8", "space_group": "R-3", "property": "magnetic ground state among collinear orders", "method": {"name": "r²SCAN+U+rVV10 (U = 2.3 eV on Co)", "program": "dft", "known_error": "On oxides and halides with a U in our tests, it told rightly whether a magnet has a net moment or is an antiferromagnet in 158 of 184, missed measured ordered moments by 0.3 μB on average, and gave an order to 10 of 11 that really have none. Its competing phases and elements may have used any of our builds. Put on one zero, their energies agreed within 0.13 meV per atom in nine of ten, but about one magnetic run in fifty ended in another state."}, "notes": ["The moments are spins alone, and a site's is that within a sphere whose radius is about 0.4 of its atom's shortest bond.", "A label such as Br1 counts that element's sites, in the structure's order.", "The values with spin–orbit coupling rest on a further run, with no atom moved and the spins started along c. All the others leave it out.", "In our tests on five chlorides and bromides, the gap in r²SCAN with a U was up to 1.5 eV too narrow."], "caution": "Some of these results are doubtful; see the notes after them.", "structure": {"cell": {"a": 6.714, "c": 28.743}, "sites": [["Rb", "3a", 0, 0, 0], ["Co", "6c", 0, 0, 0.2498], ["Sb", "3b", 0, 0, 0.5], ["Br", "6c", 0, 0, 0.3312], ["Br", "18f", -0.002, 0.3132, 0.8899]], "relaxed_in": "r²SCAN+U+rVV10 (U = 2.3 eV on Co)", "starting_structure": "a calculated one from the Alexandria database"}, "values": {"magnetic_order": "antiferromagnetic", "kind_of_order_is_decided_in_this_method": true, "net_moment_μB_per_formula_unit": 0.0, "site_moments_μB": {"Co": [2.56, -2.56], "Br1": [0.06, -0.06]}, "with_spin_orbit": {"sizes_of_spin_moments_μB": {"Co": 2.56}}, "without_it_on_the_same_k_points": {"sizes_of_spin_moments_μB": {"Co": 2.56}}, "list_of_orders": [{"order": "spins opposed in half of the Co–Co pairs at 6.16 Å and none at 6.71 Å", "energy_meV_per_magnetic_atom": -1.4}, {"order": "the ground state's order (spins opposed in all of the Co–Co pairs at 6.16 Å and none at 6.71 Å)", "energy_meV_per_magnetic_atom": -1.3}, {"order": "spins opposed in 1/3 of the Co–Co pairs at 6.16 Å and 2/3 at 6.71 Å", "energy_meV_per_magnetic_atom": -1.1}, {"order": "spins opposed in half of the Co–Co pairs at 6.16 Å and 2/3 at 6.71 Å", "energy_meV_per_magnetic_atom": -1.0}, {"order": "parallel spins", "energy_meV_per_magnetic_atom": 0}]}, "ground_state": {"method": "r²SCAN+U+rVV10", "program": "dft", "energy_above_hull_meV_per_atom": 70}, "notes_on_the_results": {"notes": ["By their coarse meshes of k-points, the list's energies can be several meV off.", "Spins are opposed in all of the Co–Co pairs at 6.16 Å and in none at 6.71 Å. The spins form alternating (001) layers, 4.8 Å apart. With its spins parallel, the net moment is 6.00 μB per formula unit, which counts the spin outside the spheres too.", "This is the lowest state found from 14 collinear starts. The list's distances and energies, per Co, are from rougher runs with fewer k-points, on the structure relaxed from parallel spins. With the full k-points, and relaxed only where that promised a gain, this state lies 1.3 meV per Co below parallel spins. Relaxing this order promised next to no gain, so its structure is the one to which the parallel start relaxed. The order that is lowest in the list has no final run to set against this one, so the pattern of the opposed spins is in doubt. The list leaves out further states, from −0.2 up.", "The electrons with a U may settle in several states, and this is the lowest that a search found in this cell."]}}